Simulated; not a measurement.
{"material": "amorphous Si₅₉Al₂₀Li₁₂Y₉ oxide", "family": "silicate glasses and oxynitrides", "design": {"base": "Si", "second": "Al", "second_percent": 20, "third": "Y", "third_percent": 9, "fourth": "Li", "fourth_percent": 12, "nitrogen": 0}, "nominal_atomic_percent": {"Al": 7.48, "Li": 4.49, "O": 62.62, "Si": 22.06, "Y": 3.36}, "method": "One cell of this glass, which learned potentials quenched from the melt and DFT then relaxed. One cell's values scatter about the glass's. Springs kept the hot anions from pairing. So fast a quench leaves more disorder than a real glass has, and the composition may really crystallise or unmix. VASP then calculated the cells in r²SCAN+rVV10 at one k-point, without spin. A cell counts as relaxed if no force is over 0.15 eV/Å. A learned potential proposes how the ions follow a strain or a field, and directions in which it slides are pinned. That can leave one cell's modulus a fifth too high. The moduli are Voigt's averages, an upper bound. Neighbours are counted within 1.32 times the cation's usual distance to its three nearest anions, and their means are over the cations. The mean bond length averages each kind of bond's median. The formation energy is from the elements' crystals and molecules, whose runs had their own cutoff and k-meshes, with no correction. The electrons' responses are plain r²SCAN's. The spectrum is of independent electrons on a finer mesh, with the empty bands raised by HSE06's shift. Tauc's line is fitted where α is 30,000 to 200,000 per cm, and no gap is given where it ends well below the cells' lowest transitions. The index is at 633 nm, from ε∞ in a finite field, with that spectrum's dispersion.", "check_against_measurements": {"summary": "Against measurements on dense films and bulk glasses of oxides and oxynitrides, this method's mean error, and its root-mean-square error in a change, were: density 1% low and 5% (45 cases); Young's modulus 18% low and 21% (29 cases); index 1% high and 3% (34 cases); dielectric constant κ 3% low and 37% (76 cases); Tauc gap 13% low and 23% (31 cases, and 1 with no value). Over amorphous materials of all sorts, they were 1% high and 2% for 50 bond lengths, and 1% high and 13% for 53 coordination numbers. No formation energy or thermal conductivity was compared.", "properties": {"density": {"bar": "met", "least_change_taken_as_resolved": "12%"}, "Young's modulus": {"bar": "missed, with an error in a change of 21% (23% among films), against a bar of 11% and 64% for predicting no change", "least_change_taken_as_resolved": "26%"}, "refractive index": {"bar": "missed, with an error in a change of 4.1% among films, against a bar of 3.5% and 19% for predicting no change", "least_change_taken_as_resolved": "7%"}, "dielectric constant κ": {"bar": "missed, with an error in a change of 37% (45% among films), against a bar of 15% and 90% for predicting no change", "least_change_taken_as_resolved": "57%"}, "Tauc gap": {"bar": "missed, with an error in a change of 23%, against a bar of 9% and 39% for predicting no change", "least_change_taken_as_resolved": "26%"}, "mean bond length": {"bar": "missed, with an error in a change of 2.7% among films, against a bar of 2% and 22% for predicting no change", "least_change_taken_as_resolved": "4%"}, "mean coordination number": {"bar": "missed, with an error in a change of 13% (15% among films), against a bar of 10% and 69% for predicting no change", "least_change_taken_as_resolved": "17%"}}}, "atoms_in_the_cell": {"Al": 8, "Li": 5, "O": 63, "Si": 22, "Y": 3}, "density_g_per_cm3": 2.591, "youngs_modulus_gpa": 77.376, "mean_coordination": 4.158, "mean_bond_length_angstrom": 1.791, "formation_energy_ev_per_atom": -3.016, "static_dielectric_constant": 5.71, "refractive_index": 1.546, "tauc_gap_ev": 6.52, "bulk_modulus_gpa": 46.57, "shear_modulus_gpa": 31.632, "electronic_dielectric_constant": 2.359, "hse06_gap_between_levels_at_gamma_ev": 5.607, "failures": [], "structure_from_the_learned_potential": {"cubic_cell_side_angstrom": 11.134, "positions_angstrom": {"Al": [[2.307, 7.818, 9.466], [1.205, 2.355, 9.677], [7.947, 2.138, 1.63], [9.186, 7.454, 8.37], [5.196, 3.182, 0.816], [10.154, 10.296, 8.352], [11.104, 10.44, 3.367], [1.983, 5.909, 4.39]], "Li": [[7.746, 1.188, 7.235], [6.785, 6.983, 9.702], [5.619, 0.578, 9.588], [1.679, 5.049, 7.934], [1.771, 7.042, 1.344]], "O": [[1.804, 7.501, 3.544], [4.036, 8.135, 9.624], [8.6, 10.517, 7.436], [8.305, 5.134, 0.634], [1.816, 5.042, 1.053], [1.739, 9.499, 9.564], [7.051, 6.675, 2.38], [0.608, 1.94, 0.149], [5.012, 9.925, 0.326], [0.089, 2.32, 5.435], [9.363, 7.386, 1.506], [10.092, 6.861, 7.023], [3.12, 6.045, 5.701], [4.991, 10.985, 2.703], [3.568, 3.021, 1.678], [6.779, 4.572, 4.504], [8.647, 6.174, 9.449], [10.102, 8.726, 9.028], [0.378, 5.798, 4.992], [9.868, 0.09, 9.913], [5.548, 7.329, 0.393], [1.385, 6.716, 10.446], [9.578, 2.732, 1.508], [0.55, 10.739, 7.611], [5.084, 5.007, 1.645], [0.928, 3.131, 2.475], [1.685, 10.031, 3.848], [8.769, 2.818, 4.125], [9.081, 4.871, 5.695], [9.059, 5.235, 3.135], [9.238, 2.152, 6.64], [10.872, 9.474, 1.762], [2.311, 6.862, 8.002], [6.775, 1.789, 8.609], [8.542, 9.828, 0.563], [1.791, 4.051, 9.689], [5.914, 10.204, 7.41], [2.861, 10.995, 1.336], [3.054, 8.302, 0.916], [8.628, 3.537, 9.666], [7.224, 10.399, 9.615], [11.095, 4.402, 7.141], [10.715, 9.04, 4.479], [2.101, 0.83, 9.491], [0.075, 0.713, 2.284], [6.142, 3.552, 10.522], [7.971, 0.609, 2.366], [8.563, 9.388, 3.116], [4.994, 1.805, 4.579], [4.484, 10.327, 5.143], [7.505, 8.142, 8.176], [4.288, 8.235, 6.708], [6.429, 2.861, 2.08], [9.567, 0.338, 4.441], [1.82, 8.378, 5.983], [2.769, 4.652, 3.481], [10.678, 4.856, 10.68], [4.951, 1.374, 0.277], [6.909, 11.005, 4.628], [4.65, 7.337, 2.942], [0.191, 2.203, 8.311], [7.809, 1.402, 11.014], [3.285, 10.559, 7.553]], "Si": [[1.919, 10.708, 8.438], [11.059, 2.193, 1.631], [9.312, 8.984, 1.706], [5.526, 6.54, 1.868], [8.408, 10.994, 10.582], [2.932, 7.347, 6.605], [8.34, 4.425, 4.349], [8.174, 10.867, 3.636], [7.335, 9.736, 8.099], [1.127, 5.156, 10.7], [7.264, 2.648, 9.824], [1.104, 8.633, 4.571], [10.441, 5.598, 6.155], [4.437, 0.129, 1.109], [10.762, 2.804, 6.986], [2.302, 3.895, 2.125], [4.488, 9.835, 6.727], [9.087, 4.933, 10.361], [8.459, 6.094, 1.919], [4.398, 8.435, 0.008], [5.356, 0.314, 4.267], [9.687, 1.878, 5.053]], "Y": [[5.061, 3.768, 3.656], [0.997, 10.796, 0.272], [3.504, 9.112, 2.929]]}}, "structure_relaxed_by_dft": {"cubic_cell_side_angstrom": 11.116, "positions_angstrom": {"Al": [[2.295, 7.812, 9.455], [1.207, 2.354, 9.675], [7.923, 2.129, 1.627], [9.167, 7.443, 8.354], [5.19, 3.204, 0.82], [10.14, 10.278, 8.343], [11.078, 10.425, 3.371], [1.997, 5.9, 4.381]], "Li": [[7.719, 1.182, 7.212], [6.757, 6.962, 9.666], [5.595, 0.568, 9.576], [1.721, 5.016, 7.921], [1.725, 7.053, 1.359]], "O": [[1.81, 7.49, 3.537], [4.023, 8.153, 9.596], [8.59, 10.506, 7.424], [8.289, 5.115, 0.626], [1.799, 5.037, 1.061], [1.723, 9.489, 9.545], [7.044, 6.673, 2.359], [0.619, 1.935, 0.161], [5.013, 9.914, 0.347], [0.103, 2.308, 5.438], [9.368, 7.363, 1.494], [10.083, 6.856, 7.015], [3.137, 6.029, 5.689], [4.992, 10.99, 2.707], [3.552, 3.011, 1.659], [6.774, 4.567, 4.489], [8.634, 6.157, 9.422], [10.077, 8.712, 9.024], [0.392, 5.792, 4.986], [9.857, 0.089, 9.902], [5.532, 7.313, 0.371], [1.373, 6.712, 10.435], [9.55, 2.725, 1.492], [0.543, 10.728, 7.588], [5.078, 4.999, 1.629], [0.913, 3.127, 2.486], [1.678, 10.021, 3.849], [8.767, 2.806, 4.113], [9.079, 4.862, 5.682], [9.054, 5.223, 3.124], [9.218, 2.153, 6.629], [10.863, 9.458, 1.763], [2.317, 6.843, 7.999], [6.744, 1.782, 8.595], [8.523, 9.802, 0.56], [1.799, 4.045, 9.681], [5.905, 10.199, 7.392], [2.863, 10.986, 1.339], [3.032, 8.303, 0.901], [8.617, 3.518, 9.637], [7.207, 10.38, 9.599], [11.087, 4.394, 7.134], [10.693, 9.013, 4.478], [2.101, 0.833, 9.474], [0.057, 0.711, 2.288], [6.142, 3.564, 10.509], [7.958, 0.604, 2.363], [8.554, 9.364, 3.11], [4.994, 1.816, 4.598], [4.47, 10.314, 5.132], [7.487, 8.126, 8.157], [4.292, 8.22, 6.701], [6.415, 2.855, 2.086], [9.559, 0.328, 4.434], [1.825, 8.355, 5.979], [2.77, 4.632, 3.481], [10.659, 4.837, 10.664], [4.959, 1.386, 0.271], [6.901, 10.988, 4.63], [4.639, 7.341, 2.921], [0.182, 2.195, 8.318], [7.787, 1.397, 10.995], [3.28, 10.546, 7.54]], "Si": [[1.912, 10.697, 8.42], [11.031, 2.189, 1.631], [9.305, 8.962, 1.698], [5.517, 6.535, 1.85], [8.393, 10.974, 10.566], [2.941, 7.326, 6.602], [8.335, 4.413, 4.338], [8.162, 10.842, 3.633], [7.321, 9.722, 8.082], [1.123, 5.151, 10.685], [7.248, 2.639, 9.808], [1.102, 8.615, 4.569], [10.436, 5.591, 6.15], [4.44, 0.149, 1.115], [10.745, 2.796, 6.989], [2.289, 3.884, 2.124], [4.48, 9.821, 6.715], [9.069, 4.915, 10.335], [8.451, 6.08, 1.907], [4.388, 8.434, 0.004], [5.348, 0.322, 4.27], [9.683, 1.87, 5.046]], "Y": [[5.049, 3.765, 3.668], [1.001, 10.771, 0.275], [3.491, 9.12, 2.916]]}}, "run_times": ["melt and quench on the learned potential PET-MAD-S 1.6 (with VASP's single points, to correct its pressure), 6 runs (97 to 102 atoms): 5,626 to 6,113 s each on 4 vCPUs (AMD EPYC).", "r²SCAN+rVV10 relaxation in VASP, 6 runs (97 to 102 atoms): 251 to 597 s each on 16 vCPUs (AMD EPYC, Intel Xeon).", "r²SCAN response to a field in VASP, 4 runs (97 to 102 atoms): 879 to 1,656 s each on 16 vCPUs (AMD EPYC, Intel Xeon).", "r²SCAN+rVV10 force constants in VASP, 4 runs (97 to 102 atoms): 413 to 1,032 s each on 16 vCPUs (AMD EPYC, Intel Xeon).", "r²SCAN+rVV10 elastic constants in VASP, 6 runs (97 to 102 atoms): 747 to 1,016 s each on 16 vCPUs (AMD EPYC).", "HSE06 levels in VASP, 4 runs (97 to 102 atoms): 152 to 181 s each on 16 vCPUs (AMD EPYC, Intel Xeon).", "r²SCAN optical spectrum in VASP, 4 runs (97 to 102 atoms): 478 to 643 s each on 16 vCPUs (AMD EPYC).", "r²SCAN response to a field in VASP (again, by damped steps, as the Born charges had missed their sum rule), 2 runs (97 to 102 atoms): 1,238 to 1,553 s each on 16 vCPUs (Intel Xeon)."]}